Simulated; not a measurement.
{"series": "Pt(CH3)* + H* → Pt* + CH4*, on the clean faces of conductors", "what_changes": "the face", "about": "These values are gathered from the members' own records, and the series may have further members that aren't given here. A pair of members is compared in the methods that have both. The methods disagree on it if two put it in opposite orders, each by more than any stated margin, and it's otherwise too close to tell if one is within that margin. Signs are counted likewise. A percentage is null where the mean size is within the margin. Agreement between methods doesn't show that they're right.", "quantities": [{"quantity": "the reaction's energy, in eV", "methods_and_checks": ["Plane-wave PAW DFT. rev-vdW-DF2 made the structures and vibrations, from starts that learned potentials proposed, and r²SCAN+rVV10, optB88-vdW and RPBE are single points on those structures. optB88-vdW is close kin to rev-vdW-DF2, so their agreement shows little, and RPBE has no dispersion, so it binds large fragments too weakly. A star marks what is adsorbed. Each fragment is alone in its cell on a clean face, where a film that grows is crowded and rough. Energies are electronic, with no zero-point energy unless they say so. Against 9 binding energies of H, O and small molecules on Ru, Rh and Ir, derived from measurements, the mean absolute error was 0.33 eV (29% of the mean size) in rev-vdW-DF2, 0.49 (43%) in r²SCAN+rVV10, 0.33 (29%) in optB88-vdW and 0.29 (25%) in RPBE. In rev-vdW-DF2, all of them were too strong. RPBE's error is mostly that of NH₃ and two alkanes, which it binds too weakly or not at all. In rev-vdW-DF2, 7 differences between them of over 0.2 eV (0.61 on average) were 25% off, and 100% had the right sign. So rev-vdW-DF2 missed our pass mark (0.2 eV and 25%, with differences under 50% off and 85% right in sign). Trends between faces are barely tested. No measured case had a halogen, a precursor or a large ligand, or was on Mo or a compound. In all 26 whole reactions that were checked against tabulated enthalpies (of metal halides, carbonyls and RuO₄), all four methods put the way from the gaseous precursor to the film too far uphill, by a mean 1.6 to 1.9 eV a molecule (47% to 57% of the mean size). Their spread doesn't show this error, and how it's shared among the steps is unknown."], "members": [{"member": "Pt(111)", "rev-vdW-DF2": 0.35, "r²SCAN+rVV10": 0.49, "optB88-vdW": 0.21, "RPBE": 0.16}, {"member": "PtSi(011)", "rev-vdW-DF2": 0.54, "r²SCAN+rVV10": 0.78, "optB88-vdW": 0.5, "RPBE": 0.73}], "agreement": {"margin": 0.05, "all methods but RPBE": {"on_each_member's_sign": {"agree": 2, "disagree": 0}, "on_each_pair's_order": {"agree": 1, "disagree": 0}}, "all methods": {"on_each_member's_sign": {"agree": 2, "disagree": 0}, "on_each_pair's_order": {"agree": 1, "disagree": 0}}, "r²SCAN+rVV10 against rev-vdW-DF2": {"on_each_member's_sign": {"agree": 2, "disagree": 0}, "on_each_pair's_order": {"agree": 1, "disagree": 0}, "mean_difference": 0.19, "mean_absolute_difference_as_percent_of_the_mean_size": 42.7, "mean_absolute_difference_in_changes_between_members_as_percent_of_their_mean_size": 52.6}, "optB88-vdW against rev-vdW-DF2": {"on_each_member's_sign": {"agree": 2, "disagree": 0}, "on_each_pair's_order": {"agree": 1, "disagree": 0}, "mean_difference": -0.09, "mean_absolute_difference_as_percent_of_the_mean_size": 20.2, "mean_absolute_difference_in_changes_between_members_as_percent_of_their_mean_size": 52.6}, "RPBE against rev-vdW-DF2": {"on_each_member's_sign": {"agree": 2, "disagree": 0}, "on_each_pair's_order": {"agree": 1, "disagree": 0}, "mean_difference": 0.0, "mean_absolute_difference_as_percent_of_the_mean_size": 42.7, "mean_absolute_difference_in_changes_between_members_as_percent_of_their_mean_size": 200.0}}}, {"quantity": "the barrier, as the rise from the reactants to the highest of them, the top and the products, in eV", "methods_and_checks": ["Plane-wave PAW DFT. rev-vdW-DF2 made the structures and vibrations, from starts that learned potentials proposed, and r²SCAN+rVV10, optB88-vdW and RPBE are single points on those structures. optB88-vdW is close kin to rev-vdW-DF2, so their agreement shows little, and RPBE has no dispersion, so it binds large fragments too weakly. A star marks what is adsorbed. Each fragment is alone in its cell on a clean face, where a film that grows is crowded and rough. Energies are electronic, with no zero-point energy unless they say so. Against 15 barriers of small molecules on Ru, Rh, Ir and NiAl, derived from measurements (three are those of functionals that match molecular beams, one of them RPBE), the mean absolute error was 0.41 eV (46% of the mean size) in rev-vdW-DF2, 0.50 (55%) in r²SCAN+rVV10, 0.35 (39%) in optB88-vdW and 0.16 (18%) in RPBE. On average rev-vdW-DF2 put the 7 from the gas 0.56 eV (77%) too low, the 5 splittings on the surface 0.29 eV (31%) too low and the 3 recombinations 0.28 eV (22%) too high. In rev-vdW-DF2, 29 differences between them of over 0.2 eV (0.87 on average) were 58% off, and 86% had the right sign. So rev-vdW-DF2 missed our pass mark (0.2 eV and 25%, with differences under 50% off and 85% right in sign). RPBE met it. Trends between faces are barely tested. No measured case had a halogen, a precursor or a large ligand, or was on Mo or a silicide. In all 26 whole reactions that were checked against tabulated enthalpies (of metal halides, carbonyls and RuO₄), all four methods put the way from the gaseous precursor to the film too far uphill, by a mean 1.6 to 1.9 eV a molecule (47% to 57% of the mean size). Their spread doesn't show this error, and how it's shared among the steps is unknown."], "members": [{"member": "Pt(111)", "rev-vdW-DF2": 0.47, "r²SCAN+rVV10": 0.62, "optB88-vdW": 0.42, "RPBE": 0.35}, {"member": "PtSi(011)", "rev-vdW-DF2": 0.85, "r²SCAN+rVV10": 0.94, "optB88-vdW": 0.91, "RPBE": 0.9}], "agreement": {"margin": 0.05, "all methods but RPBE": {"on_each_member's_sign": {"agree": 2, "disagree": 0}, "on_each_pair's_order": {"agree": 1, "disagree": 0}}, "all methods": {"on_each_member's_sign": {"agree": 2, "disagree": 0}, "on_each_pair's_order": {"agree": 1, "disagree": 0}}, "r²SCAN+rVV10 against rev-vdW-DF2": {"on_each_member's_sign": {"agree": 2, "disagree": 0}, "on_each_pair's_order": {"agree": 1, "disagree": 0}, "mean_difference": 0.12, "mean_absolute_difference_as_percent_of_the_mean_size": 18.2, "mean_absolute_difference_in_changes_between_members_as_percent_of_their_mean_size": 15.8}, "optB88-vdW against rev-vdW-DF2": {"on_each_member's_sign": {"agree": 2, "disagree": 0}, "on_each_pair's_order": {"agree": 1, "disagree": 0}, "mean_difference": 0.005, "mean_absolute_difference_as_percent_of_the_mean_size": 8.3, "mean_absolute_difference_in_changes_between_members_as_percent_of_their_mean_size": 28.9}, "RPBE against rev-vdW-DF2": {"on_each_member's_sign": {"agree": 2, "disagree": 0}, "on_each_pair's_order": {"agree": 1, "disagree": 0}, "mean_difference": -0.035, "mean_absolute_difference_as_percent_of_the_mean_size": 12.9, "mean_absolute_difference_in_changes_between_members_as_percent_of_their_mean_size": 44.7}}}]}